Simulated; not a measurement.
{"formula": "K2PmTbSe4", "space_group": "P2/m", "property": "orbital make-up of the electronic states", "method": {"name": "r²SCAN+rVV10, with Löwdin's projections of the states", "program": "our DFT code", "known_error": "In our tests on 61 crystals, our DFT code and VASP agreed within 0.05 eV on a centre and 1 point on a share nine times in ten, but another choice of orbitals often changes a share by 10 to 60% of itself, and typically moves a centre by 0.1 eV, or by 0.3 for an early metal's d and 0.7 for a metal's p."}, "notes": ["Our DFT code projects the states on free atoms' orbitals, made orthogonal by Löwdin's method, and our own script averages over energy, so counts and shares are approximate.", "A shell's centre is the mean energy of the middle 80% of its filled states, over all its element's atoms, and its marks are the means around their 10% and 90% points. Its count includes its share of the bonds, so a formally empty shell has one too.", "Energies are from the valence-band top, and states are counted down to −17 eV. A shell may have gaps between its marks, so its centre is a mean and needn't be a level. Weight in a distant band can pull a mark far out, and the centre too.", "The shares of the highest filled and the lowest empty state are means over any states that are degenerate with them. Those within 0.3 eV can differ, since a flatter band nearby can outweigh that state.", "The rest of the states lies in shells that aren't named, such as most elements' outer s, or in no orbital, as between the atoms. Most metals' empty p shells aren't projected on, so their neighbours' counts and shares take in part of that weight.", "The d shells of Pm and Tb are wide enough to take in part of the neighbours' states, so their weight in the filled states can be too high.", "These states are calculated without spin–orbit coupling, which would split Se 4p.", "The remaining notes are on the crystal's structure and ground state.", "Pm and Tb are calculated as trivalent, with their 4f electrons held in the core, so those moments and levels are left out. Their PAW files are pslibrary's, regenerated with an added f projector that was set by agreement with VASP.", "The gap in r²SCAN+rVV10 is usually too narrow, but the 4f levels that are left out, above all Pr's and Tb's, can really lie inside a wide gap, and make the real one narrower still."], "structure": {"cell": {"a": 7.334, "b": 4.233, "c": 7.948, "beta": 107.91}, "sites": [["K", "1a", 0, 0, 0], ["K", "1e", 0.5, 0.5, 0], ["Pm", "1f", 0, 0.5, 0.5], ["Tb", "1g", 0.5, 0, 0.5], ["Se", "2m", 0.2424, 0, 0.712], ["Se", "2n", 0.2683, 0.5, 0.2905]], "relaxed_in": "r²SCAN+rVV10", "starting_structure": "a calculated one from the Alexandria database"}, "values": {"filled_shells": {"K 3p": {"electrons_per_atom": 6.0, "centre_eV": -13.08, "lower_mark_eV": -13.2, "upper_mark_eV": -12.8}, "Pm 5d": {"electrons_per_atom": 1.8, "centre_eV": null, "lower_mark_eV": null, "upper_mark_eV": -1.1}, "Tb 5d": {"electrons_per_atom": 1.8, "centre_eV": null, "lower_mark_eV": null, "upper_mark_eV": -1.2}, "Se 4p": {"electrons_per_atom": 4.9, "centre_eV": -1.49, "lower_mark_eV": -2.6, "upper_mark_eV": -0.6}}, "shares_within_0.3_eV_of_the_valence_band_top_percent": {"Se 4p": 95, "Pm 5d": 1, "Tb 5d": 1, "the rest": 2}, "shares_within_0.3_eV_of_the_conduction_band_bottom_percent": {"Pm 5d": 43, "Tb 5d": 34, "Se 4p": 9, "the rest": 14}, "shares_of_the_highest_filled_state_percent": {"Se 4p": 99, "the rest": 1}, "shares_of_the_lowest_empty_state_percent": {"Tb 5d": 41, "Pm 5d": 37, "Se 4p": 7, "the rest": 14}}, "ground_state": {"method": "r²SCAN+rVV10", "program": "our DFT code", "energy_above_hull_meV_per_atom": 2, "magnetic_order_without_4f_moments": "none"}, "notes_on_the_results": {"notes": ["Part of Pm 5d lies far down, among the s bands, which pull its lower mark down to −9.9 eV, and can pull its centre too, which comes out at −2.48 eV, so neither is given as a value.", "Part of Tb 5d lies far down, among the s bands, which pull its lower mark down to −10.4 eV, and can pull its centre too, which comes out at −2.55 eV, so neither is given as a value.", "The highest energy at which K 3p holds most of the states is −12.89 eV, and the next band begins 0.75 eV above that."]}, "run_times": {"this_property": ["Our DFT code, r²SCAN+rVV10 single point with density of states (8 atoms, 96 k-points, 832-point k-mesh for the density of states): 43 s on 16 vCPUs (Intel Xeon)."]}}